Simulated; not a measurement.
{"series": "Monolayers with C on the site of an anion beside a vacancy on the site of an anion in the same plane of atoms", "what_changes": "the host", "about": "These values are gathered from the members' own records, and the series may have further members that aren't given here. A pair of members is compared in the methods that have both. The methods disagree on it if two put it in opposite orders, each by more than any stated margin, and it's otherwise too close to tell if one is within that margin. Signs are counted likewise. A percentage is null where the mean size is within the margin. Agreement between methods doesn't show that they're right.", "quantities": [{"quantity": "the neutral defect's formation energy, with every element from its own phase, in eV", "methods_and_checks": ["Plane-wave DFT, of single defects or pairs in free-standing monolayers, in cells of 72 to 252 sites at Γ, with no spin–orbit coupling. Each charge's lowest shape and spin was searched for, and charged cells are corrected to a lone defect. HSE06, r²SCAN+rVV10 and rev-vdW-DF2 are relaxed on their own lattices. The screened hybrid, whose exact exchange follows the sheet's screening, is a single point on HSE06's structure. X_Y is X on a site of Y, v a vacancy, ad an adatom and i an interstitial. The levels missed their lab check, by about 15% of the gap against 12 that were measured on substrates, and ordered those no better than chance. HSE06's type of doping was right in 24 of 26 cases. No formation energy was checked against a measurement."], "members": [{"member": "C_S–v_S in MoS₂", "HSE06": 6.96, "r²SCAN+rVV10": 6.89, "rev-vdW-DF2": 6.61}, {"member": "C_S–v_S in WS₂", "HSE06": 7.07, "r²SCAN+rVV10": 6.95, "rev-vdW-DF2": 6.64}, {"member": "C_Se–v_Se in WSe₂", "HSE06": 6.26, "r²SCAN+rVV10": 6.03, "rev-vdW-DF2": 5.61}, {"member": "C_Se–v_Se in MoSe₂", "HSE06": 6.35, "r²SCAN+rVV10": 6.19, "rev-vdW-DF2": 5.78}, {"member": "C_Te–v_Te in MoTe₂", "HSE06": 5.29, "r²SCAN+rVV10": 5.04, "rev-vdW-DF2": 4.7}, {"member": "C_Se–v_Se in InSe", "HSE06": 7.33, "r²SCAN+rVV10": 7.15, "rev-vdW-DF2": 6.46}, {"member": "C_S–v_S in HfS₂", "HSE06": 6.88, "r²SCAN+rVV10": 6.97, "rev-vdW-DF2": 6.44}, {"member": "C_Se–v_Se in PtSe₂", "note": "The defect overlaps its images, so this value depends on the cell's size. In r²SCAN+rVV10 it moves by +0.22 eV from Γ to the zone's boundary.", "HSE06": 6.21, "r²SCAN+rVV10": 5.93, "rev-vdW-DF2": 5.44}, {"member": "C_S–v_S in SnS₂", "note": "At the charge 0, r²SCAN+rVV10 has another shape or spin than HSE06, and rev-vdW-DF2 starts from that. At the charge 0 the same atoms were 0.9 eV lower as another defect, in HSE06, which isn't counted. The defect bends or strains the whole cell, so its energies depend on the cell's size, and a substrate would change them.", "HSE06": 6.14, "r²SCAN+rVV10": 6.39, "rev-vdW-DF2": 5.48}], "agreement": {"margin": 0.1, "all methods": {"on_each_member's_sign": {"agree": 9, "disagree": 0}, "on_each_pair's_order": {"agree": 25, "disagree": 4, "too_close_to_tell": 7}}, "r²SCAN+rVV10 against HSE06": {"on_each_member's_sign": {"agree": 9, "disagree": 0}, "on_each_pair's_order": {"agree": 28, "disagree": 2, "too_close_to_tell": 6}, "mean_difference": -0.106, "mean_absolute_difference_as_percent_of_the_mean_size": 2.8, "mean_absolute_difference_in_changes_between_members_as_percent_of_their_mean_size": 26.9}, "rev-vdW-DF2 against HSE06": {"on_each_member's_sign": {"agree": 9, "disagree": 0}, "on_each_pair's_order": {"agree": 28, "disagree": 2, "too_close_to_tell": 6}, "mean_difference": -0.592, "mean_absolute_difference_as_percent_of_the_mean_size": 9.1, "mean_absolute_difference_in_changes_between_members_as_percent_of_their_mean_size": 27.7}}}, {"quantity": "the (+1/0) level, in eV above the middle of each method's own gap", "methods_and_checks": ["Plane-wave DFT, of single defects or pairs in free-standing monolayers, in cells of 72 to 252 sites at Γ, with no spin–orbit coupling. Each charge's lowest shape and spin was searched for, and charged cells are corrected to a lone defect. HSE06, r²SCAN+rVV10 and rev-vdW-DF2 are relaxed on their own lattices. The screened hybrid, whose exact exchange follows the sheet's screening, is a single point on HSE06's structure. X_Y is X on a site of Y, v a vacancy, ad an adatom and i an interstitial. The levels missed their lab check, by about 15% of the gap against 12 that were measured on substrates, and ordered those no better than chance. HSE06's type of doping was right in 24 of 26 cases. No formation energy was checked against a measurement."], "members": [{"member": "C_S–v_S in MoS₂", "note": "HSE06's gap is 2.22 eV.", "HSE06": -1.16, "screened hybrid": -1.14, "r²SCAN+rVV10": -1.1, "rev-vdW-DF2": -1.12}, {"member": "C_S–v_S in WS₂", "note": "HSE06's gap is 2.36 eV.", "HSE06": -1.39, "screened hybrid": -1.35, "r²SCAN+rVV10": -1.26}, {"member": "C_Se–v_Se in WSe₂", "note": "HSE06's gap is 2.08 eV.", "HSE06": -1.25, "screened hybrid": -1.2, "r²SCAN+rVV10": -1.12}, {"member": "C_Se–v_Se in MoSe₂", "note": "HSE06's gap is 1.98 eV.", "HSE06": -1.09, "screened hybrid": -1.05, "r²SCAN+rVV10": -1.0, "rev-vdW-DF2": -1.02}, {"member": "C_Te–v_Te in MoTe₂", "note": "HSE06's gap is 1.57 eV.", "HSE06": -0.79, "screened hybrid": -0.75, "r²SCAN+rVV10": -0.74, "rev-vdW-DF2": -0.76}, {"member": "C_Se–v_Se in InSe", "note": "HSE06's gap is 2.27 eV.", "HSE06": -0.6, "screened hybrid": -0.61, "r²SCAN+rVV10": -0.71, "rev-vdW-DF2": -0.56}, {"member": "C_S–v_S in HfS₂", "note": "HSE06's gap is 2.18 eV. In HSE06 the charge +1 is never the lowest (negative U).", "HSE06": -0.63, "screened hybrid": -0.64, "r²SCAN+rVV10": -0.66, "rev-vdW-DF2": -0.75}, {"member": "C_Se–v_Se in PtSe₂", "note": "HSE06's gap is 1.98 eV.", "HSE06": -0.67, "screened hybrid": -0.67, "r²SCAN+rVV10": -0.72, "rev-vdW-DF2": -0.67}, {"member": "C_S–v_S in SnS₂", "note": "HSE06's gap is 2.52 eV. At the charge 0, r²SCAN+rVV10 has another shape or spin than HSE06, and rev-vdW-DF2 starts from that. At the charge 0 the same atoms were 0.9 eV lower as another defect, in HSE06, which isn't counted.", "HSE06": 0.11, "screened hybrid": 0.34, "r²SCAN+rVV10": 0.13, "rev-vdW-DF2": -0.39}], "agreement": {"margin": 0.1, "all methods": {"on_each_member's_sign": {"agree": 8, "disagree": 1}, "on_each_pair's_order": {"agree": 28, "disagree": 0, "too_close_to_tell": 8}}, "screened hybrid against HSE06": {"on_each_member's_sign": {"agree": 9, "disagree": 0}, "on_each_pair's_order": {"agree": 30, "disagree": 0, "too_close_to_tell": 6}, "mean_difference": 0.0444, "mean_absolute_difference_as_percent_of_the_mean_size": 5.7, "mean_absolute_difference_in_changes_between_members_as_percent_of_their_mean_size": 13.1}, "r²SCAN+rVV10 against HSE06": {"on_each_member's_sign": {"agree": 9, "disagree": 0}, "on_each_pair's_order": {"agree": 28, "disagree": 0, "too_close_to_tell": 8}, "mean_difference": 0.0322, "mean_absolute_difference_as_percent_of_the_mean_size": 8.7, "mean_absolute_difference_in_changes_between_members_as_percent_of_their_mean_size": 18.9}, "rev-vdW-DF2 against HSE06": {"on_each_member's_sign": {"agree": 6, "disagree": 1}, "on_each_pair's_order": {"agree": 15, "disagree": 0, "too_close_to_tell": 6}, "mean_difference": -0.0629, "mean_absolute_difference_as_percent_of_the_mean_size": 15.8, "mean_absolute_difference_in_changes_between_members_as_percent_of_their_mean_size": 41.8}}}, {"quantity": "the (0/-1) level, in eV above the middle of each method's own gap", "methods_and_checks": ["Plane-wave DFT, of single defects or pairs in free-standing monolayers, in cells of 72 to 252 sites at Γ, with no spin–orbit coupling. Each charge's lowest shape and spin was searched for, and charged cells are corrected to a lone defect. HSE06, r²SCAN+rVV10 and rev-vdW-DF2 are relaxed on their own lattices. The screened hybrid, whose exact exchange follows the sheet's screening, is a single point on HSE06's structure. X_Y is X on a site of Y, v a vacancy, ad an adatom and i an interstitial. The levels missed their lab check, by about 15% of the gap against 12 that were measured on substrates, and ordered those no better than chance. HSE06's type of doping was right in 24 of 26 cases. No formation energy was checked against a measurement."], "members": [{"member": "C_S–v_S in MoS₂", "note": "HSE06's gap is 2.22 eV.", "HSE06": 0.22, "screened hybrid": 0.2, "r²SCAN+rVV10": 0.22, "rev-vdW-DF2": 0.27}, {"member": "C_S–v_S in WS₂", "note": "HSE06's gap is 2.36 eV.", "HSE06": 0.11, "screened hybrid": 0.09, "r²SCAN+rVV10": 0.13, "rev-vdW-DF2": 0.18}, {"member": "C_Se–v_Se in WSe₂", "note": "HSE06's gap is 2.08 eV.", "HSE06": 0.11, "screened hybrid": 0.1, "r²SCAN+rVV10": 0.12, "rev-vdW-DF2": 0.16}, {"member": "C_Se–v_Se in MoSe₂", "note": "HSE06's gap is 1.98 eV.", "HSE06": 0.18, "screened hybrid": 0.18, "r²SCAN+rVV10": 0.21, "rev-vdW-DF2": 0.23}, {"member": "C_Te–v_Te in MoTe₂", "note": "HSE06's gap is 1.57 eV.", "HSE06": 0.13, "screened hybrid": 0.19, "r²SCAN+rVV10": 0.19, "rev-vdW-DF2": 0.23}, {"member": "C_Se–v_Se in InSe", "note": "HSE06's gap is 2.27 eV.", "HSE06": 0.63, "screened hybrid": 0.46, "r²SCAN+rVV10": 0.44, "rev-vdW-DF2": 0.73}, {"member": "C_S–v_S in HfS₂", "note": "HSE06's gap is 2.18 eV.", "HSE06": 1.41, "screened hybrid": 1.35}, {"member": "C_Se–v_Se in PtSe₂", "note": "HSE06's gap is 1.98 eV.", "HSE06": 0.39, "screened hybrid": 0.46, "r²SCAN+rVV10": 0.52, "rev-vdW-DF2": 0.59}, {"member": "C_S–v_S in SnS₂", "note": "HSE06's gap is 2.52 eV. At the charge 0, r²SCAN+rVV10 has another shape or spin than HSE06, and rev-vdW-DF2 starts from that. At the charge 0 the same atoms were 0.9 eV lower as another defect, in HSE06, which isn't counted.", "HSE06": 1.1, "screened hybrid": 0.85, "r²SCAN+rVV10": 0.91, "rev-vdW-DF2": 1.26}], "agreement": {"margin": 0.1, "all methods": {"on_each_member's_sign": {"agree": 7, "disagree": 0, "too_close_to_tell": 2}, "on_each_pair's_order": {"agree": 25, "disagree": 0, "too_close_to_tell": 11}}, "screened hybrid against HSE06": {"on_each_member's_sign": {"agree": 7, "disagree": 0, "too_close_to_tell": 2}, "on_each_pair's_order": {"agree": 26, "disagree": 0, "too_close_to_tell": 10}, "mean_difference": -0.0444, "mean_absolute_difference_as_percent_of_the_mean_size": 15.4, "mean_absolute_difference_in_changes_between_members_as_percent_of_their_mean_size": 22.4}, "r²SCAN+rVV10 against HSE06": {"on_each_member's_sign": {"agree": 8, "disagree": 0}, "on_each_pair's_order": {"agree": 17, "disagree": 0, "too_close_to_tell": 11}, "mean_difference": -0.0163, "mean_absolute_difference_as_percent_of_the_mean_size": 22.0, "mean_absolute_difference_in_changes_between_members_as_percent_of_their_mean_size": 34.7}, "rev-vdW-DF2 against HSE06": {"on_each_member's_sign": {"agree": 8, "disagree": 0}, "on_each_pair's_order": {"agree": 19, "disagree": 0, "too_close_to_tell": 9}, "mean_difference": 0.0975, "mean_absolute_difference_as_percent_of_the_mean_size": 27.2, "mean_absolute_difference_in_changes_between_members_as_percent_of_their_mean_size": 17.2}}}]}